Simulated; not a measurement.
{"material": "YRh₂ on InGaP₂(001)", "family": "metallic compounds on III–V and II–VI semiconductors", "design": {"semiconductor": "InGaP2", "face": "(001)", "contact": "YRh2"}, "name": "YRh₂ on InGaP₂(001)", "semiconductor": "InGaP2", "semiconductor_face": "(001)", "contact": "YRh2", "contact_structure": "relaxed from COD 1537870", "contact_space_group": "Fd-3m", "spin": "none, so any magnetic order is left out", "terminating_element": null, "segregated_element": null, "method": "Periodic cells of alternating semiconductor and contact, each with two interfaces and its own orientation of the contact, which takes the strain. The learned potential PET-MAD chose each cell's endings and arrangement. Our DFT code then relaxed all but the semiconductor's middle in r²SCAN (PAW, 480 eV). A barrier joins r²SCAN's Fermi level to the bulk's HSE06 band edges through the electrostatic potential in that middle, with spin–orbit coupling in the valence edge. It and the interface energy are means of the cell's two interfaces. The interface energy is against the bulk semiconductor and the strained contact, whose strain energy is the learned potential's, at the chemical potentials given, which are in the middle of any range that is left free, and against the pure element for any added atoms. That with no reservoir has each cell at the potentials that favour it least, of those that the two crystals allow with the difference between the two mixed elements held as given. A relaxation has settled once its forces are under 0.12 eV/Å and the next step promises under 0.03 eV, or once they are under 0.35 eV/Å and two steps have gained under 0.03 eV.", "check_against_measurements": {"summary": "This method failed its comparison with measurements on such contacts. Against 47 published barriers of cleanly laid contacts on III–V crystals, nearly all pure metals and two on an antimony-covered face, it was 0.30 eV off (root mean square), and 0.19 eV too low on average. The difference between two contacts on one crystal was 0.22 eV off, which is worse than the 0.17 eV of predicting none, though the difference between two semiconductors under one metal did beat that. These compounds, the ordered alloys and interface energies are unchecked. So these values are this method's, and aren't known to be a real contact's.", "properties": {}}, "notes": ["every interface is clean and at 0 K; the search lets the outer 3 to 4 Å of each crystal mix, which for a reactive metal can take up most or all of the contact, as that may be only 11 Å thick", "the search is short and can miss the lowest arrangement, and the barriers have no image lowering or band bending", "the k-mesh is shifted to leave out the zone's centre, so states at a band's very edge aren't sampled; a negative barrier means that the Fermi level lies in the band, and its size is rough", "VASP supplied the band edges' small steps from the k-mesh to the true extrema, and the spin–orbit shift", "the two mixed elements' chemical potentials differ as the energies of formation of InP and GaP do, or as nearly as the contact allows", "InGaP₂ is an ordered crystal, which stands for the alloy with equal parts"], "caution": "Some of these results are doubtful; see the notes after them.", "electron_barrier_eV": 0.59, "hole_barrier_eV": 1.14, "hse06_band_gap_eV": 1.73, "interface_energy_J_per_m2": -0.55, "interface_energy_with_no_reservoir_J_per_m2": 0.06, "values_are": "means over the cells", "cells_without_a_result": 0, "barrier_standard_error_eV": 0.17, "barrier_standard_error_is": "from the difference between a cell's two interfaces", "chemical_potentials_against_the_elements_eV": {"In": -0.35, "Ga": -0.64, "P": -0.35, "Y": -1.18, "Rh": -0.59}, "cells": [{"contact_face": "(311)", "contact_strains_percent": [6.8, -3.4], "area_angstrom2": 48.0, "formula": "Ga12In12P28Rh23Y14", "electron_barrier_eV": 0.45, "hole_barrier_eV": 1.28, "interface_energy_J_per_m2": -0.63, "rough_electron_barriers_at_the_semiconductors_upper_and_lower_faces_from_the_field_in_its_middle_eV": [0.3, 0.6], "k_mesh": [6, 4, 1], "largest_force_eV_per_angstrom": 0.102, "relaxation_settled": true, "thickest_mixed_layer_angstrom": 4.4, "contact_atoms": 37, "contact_atoms_over_3.6_angstrom_from_the_semiconductors": 16, "structure_from_the_learned_potential": {"lattice_angstrom": [[4.002, 4.002, 0.0], [-8.004, 4.002, 0.0], [3.804, -1.566, 38.264]], "species": ["Y", "Rh", "Rh", "Rh", "Y", "Rh", "P", "Y", "P", "Rh", "Y", "Rh", "Rh", "P", "In", "In", "In", "Y", "P", "P", "P", "Ga", "Ga", "Ga", "P", "P", "P", "In", "In", "In", "P", "P", "P", "Ga", "Ga", "Ga", "P", "P", "P", "In", "In", "In", "P", "P", "P", "Ga", "Ga", "Ga", "P", "P", "P", "In", "In", "In", "P", "P", "P", "Ga", "Ga", "Ga", "Y", "P", "P", "P", "Rh", "Y", "Rh", "Rh", "Y", "P", "Rh", "Y", "Rh", "Rh", "Rh", "Y", "Rh", "Y", "Rh", "Rh", "Rh", "Y", "Rh", "Y", "Rh", "Rh", "Rh", "Y", "Rh"], "cartesian_positions_angstrom": [[-6.111, 3.363, -15.819], [-3.037, 2.752, -15.757], [-1.214, 4.756, -15.574], [-5.137, 6.822, -15.336], [-0.181, 1.901, -15.338], [-3.656, 4.735, -14.22], [-5.847, 5.219, -13.793], [0.929, 4.862, -13.602], [-1.751, 5.576, -13.424], [-1.464, 3.286, -13.225], [-4.095, 7.197, -12.591], [-5.341, 3.463, -12.248], [1.002, 2.34, -12.265], [-1.126, 1.658, -11.617], [-2.979, 3.546, -10.927], [-6.009, 5.169, -10.086], [-1.962, 6.032, -9.937], [1.961, 4.326, -9.423], [0.017, 1.95, -8.402], [-4.077, 6.13, -8.423], [-3.931, 1.999, -8.382], [-4.01, 4.051, -7.112], [0.074, 0.081, -6.945], [-0.07, 3.977, -6.999], [-5.944, 3.993, -5.709], [1.994, 4.004, -5.718], [-2.049, 4.008, -5.736], [-2.001, 6.003, -4.164], [2.001, 2.001, -4.164], [-2.001, 2.001, -4.164], [-4.002, 2.001, -2.616], [-4.002, 6.003, -2.616], [0.0, 2.001, -2.616], [-4.002, 4.002, -1.308], [0.0, 0.0, -1.308], [0.0, 4.002, -1.308], [-6.003, 4.002, 0.0], [2.001, 4.002, 0.0], [-2.001, 4.002, 0.0], [-2.001, 6.003, 1.549], [2.001, 2.001, 1.549], [-2.001, 2.001, 1.549], [-4.002, 2.001, 3.098], [-4.002, 6.003, 3.098], [0.0, 2.001, 3.098], [-4.002, 4.002, 4.406], [0.0, 0.0, 4.406], [0.0, 4.002, 4.406], [-6.007, 4.039, 5.71], [2.012, 4.008, 5.703], [-2.007, 3.949, 5.76], [-2.017, 6.03, 7.188], [1.942, 2.042, 7.246], [-2.028, 1.917, 7.331], [-0.092, 5.892, 8.824], [-4.02, 5.995, 8.833], [0.025, 1.954, 8.952], [-3.64, 3.914, 9.964], [-1.031, 4.084, 10.201], [-7.462, 3.826, 10.25], [1.716, 2.598, 11.095], [-5.384, 4.049, 11.657], [-1.134, 1.018, 11.774], [-0.188, 4.322, 12.42], [-3.55, 7.557, 12.802], [-2.985, 3.044, 12.962], [-0.225, 2.24, 13.499], [1.792, 4.187, 13.673], [-5.497, 5.351, 14.22], [-2.537, 6.164, 14.28], [-0.806, 4.698, 14.54], [3.888, 3.959, 15.873], [-5.226, 2.946, 16.046], [0.743, 2.999, 15.964], [-3.241, 4.83, 15.988], [-2.39, 2.106, 16.181], [-5.565, 5.351, 17.122], [-0.835, 4.559, 17.877], [2.03, 3.712, 18.206], [-3.941, 3.695, 18.329], [0.042, 1.726, 18.217], [-3.002, 6.761, 18.627], [-2.315, 2.018, 19.371], [-5.56, 5.333, 20.077], [-2.614, 4.391, 20.531], [-0.629, 0.367, 20.42], [-4.638, 2.364, 20.552], [0.138, 3.471, 20.8], [-2.996, 6.743, 21.658]]}, "structure_relaxed_in_r2scan": {"lattice_angstrom": [[4.002, 4.002, 0.0], [-8.004, 4.002, 0.0], [3.814, -1.54, 38.27]], "species": ["Y", "Rh", "Rh", "Rh", "Y", "Rh", "P", "Y", "P", "Rh", "Y", "Rh", "Rh", "P", "In", "In", "In", "Y", "P", "P", "P", "Ga", "Ga", "Ga", "P", "P", "P", "In", "In", "In", "P", "P", "P", "Ga", "Ga", "Ga", "P", "P", "P", "In", "In", "In", "P", "P", "P", "Ga", "Ga", "Ga", "P", "P", "P", "In", "In", "In", "P", "P", "P", "Ga", "Ga", "Ga", "Y", "P", "P", "P", "Rh", "Y", "Rh", "Rh", "Y", "P", "Rh", "Y", "Rh", "Rh", "Rh", "Y", "Rh", "Y", "Rh", "Rh", "Rh", "Y", "Rh", "Y", "Rh", "Rh", "Rh", "Y", "Rh"], "cartesian_positions_angstrom": [[-6.125, 3.369, -15.76], [-3.072, 2.702, -15.802], [-1.203, 4.774, -15.577], [-5.157, 6.834, -15.34], [-0.176, 1.906, -15.321], [-3.659, 4.681, -14.242], [-5.82, 5.256, -13.772], [0.913, 4.898, -13.617], [-1.796, 5.562, -13.429], [-1.437, 3.288, -13.191], [-4.085, 7.229, -12.588], [-5.324, 3.427, -12.27], [0.998, 2.349, -12.259], [-1.138, 1.65, -11.61], [-2.981, 3.543, -10.934], [-6.005, 5.159, -10.117], [-1.96, 6.014, -9.951], [1.985, 4.332, -9.412], [0.024, 1.968, -8.377], [-4.081, 6.132, -8.407], [-3.935, 1.999, -8.372], [-4.0, 4.053, -7.115], [0.069, 0.076, -6.943], [-0.065, 3.98, -6.991], [-5.942, 3.993, -5.702], [1.993, 4.008, -5.71], [-2.043, 4.009, -5.722], [-2.001, 6.003, -4.164], [2.001, 2.001, -4.164], [-2.001, 2.001, -4.164], [-4.002, 2.001, -2.616], [-4.002, 6.003, -2.616], [0.0, 2.001, -2.616], [-4.002, 4.002, -1.308], [0.0, 0.0, -1.308], [0.0, 4.002, -1.308], [-6.003, 4.002, 0.0], [2.001, 4.002, 0.0], [-2.001, 4.002, 0.0], [-2.001, 6.003, 1.549], [2.001, 2.001, 1.549], [-2.001, 2.001, 1.549], [-4.002, 2.001, 3.098], [-4.002, 6.003, 3.098], [0.0, 2.001, 3.098], [-4.002, 4.002, 4.406], [0.0, 0.0, 4.406], [0.0, 4.002, 4.406], [-6.005, 4.037, 5.694], [2.009, 4.009, 5.694], [-2.004, 3.947, 5.753], [-1.987, 6.031, 7.193], [1.95, 2.039, 7.256], [-2.024, 1.912, 7.347], [-0.085, 5.87, 8.833], [-3.996, 5.996, 8.797], [0.035, 1.908, 8.936], [-3.651, 3.918, 9.944], [-1.058, 4.053, 10.217], [-7.489, 3.813, 10.25], [1.689, 2.656, 11.07], [-5.358, 4.118, 11.659], [-1.112, 1.02, 11.806], [-0.225, 4.356, 12.442], [-3.476, 7.562, 12.792], [-3.015, 3.076, 13.013], [-0.225, 2.257, 13.495], [1.813, 4.177, 13.642], [-5.515, 5.37, 14.214], [-2.523, 6.137, 14.283], [-0.803, 4.705, 14.603], [3.898, 3.953, 15.854], [-5.214, 2.988, 16.035], [0.733, 2.972, 16.003], [-3.285, 4.861, 15.994], [-2.372, 2.085, 16.192], [-5.562, 5.373, 17.153], [-0.861, 4.576, 17.848], [1.995, 3.722, 18.216], [-3.952, 3.681, 18.321], [0.027, 1.745, 18.261], [-3.015, 6.788, 18.64], [-2.336, 2.01, 19.392], [-5.576, 5.341, 20.104], [-2.652, 4.377, 20.513], [-0.678, 0.357, 20.402], [-4.628, 2.395, 20.554], [0.124, 3.496, 20.834], [-3.038, 6.714, 21.63]]}}, {"contact_face": "(100)", "contact_strains_percent": [6.8, 6.8], "area_angstrom2": 64.1, "formula": "Ga16In16P36Rh31Y19", "electron_barrier_eV": 0.67, "hole_barrier_eV": 1.07, "interface_energy_J_per_m2": -0.62, "rough_electron_barriers_at_the_semiconductors_upper_and_lower_faces_from_the_field_in_its_middle_eV": [0.21, 1.12], "k_mesh": [4, 4, 1], "largest_force_eV_per_angstrom": 0.039, "relaxation_settled": true, "thickest_mixed_layer_angstrom": 4.4, "contact_atoms": 50, "contact_atoms_over_3.6_angstrom_from_the_semiconductors": 21, "structure_from_the_learned_potential": {"lattice_angstrom": [[8.004, 0.0, 0.0], [0.0, 8.004, 0.0], [-3.877, 0.477, 38.229]], "species": ["Rh", "Rh", "Rh", "Rh", "Y", "Y", "P", "P", "P", "Rh", "Rh", "Y", "Rh", "Y", "P", "In", "In", "In", "In", "P", "P", "P", "P", "Ga", "Ga", "Ga", "Ga", "P", "P", "P", "P", "In", "In", "In", "In", "P", "P", "P", "P", "Ga", "Ga", "Ga", "Ga", "P", "P", "P", "P", "In", "In", "In", "In", "P", "P", "P", "P", "Ga", "Ga", "Ga", "Ga", "P", "P", "P", "P", "In", "In", "In", "In", "P", "P", "Ga", "P", "P", "Ga", "Y", "Ga", "Y", "P", "Ga", "P", "Y", "P", "Rh", "Rh", "Rh", "Rh", "Y", "Y", "P", "Rh", "Rh", "Rh", "Rh", "Y", "Y", "Rh", "Rh", "Rh", "Rh", "Y", "Y", "Rh", "Rh", "Rh", "Rh", "Y", "Y", "Rh", "Rh", "Rh", "Rh", "Y", "Y", "Rh", "Rh", "Rh", "Rh", "Y", "Y"], "cartesian_positions_angstrom": [[4.786, 6.746, -14.521], [6.876, 0.815, -14.42], [2.628, 5.018, -14.249], [0.537, 2.956, -14.126], [1.571, 7.858, -13.889], [5.618, 3.826, -13.625], [2.782, 2.772, -13.649], [5.377, 0.272, -12.879], [0.545, 4.986, -12.89], [6.882, 6.543, -12.576], [3.602, 1.332, -12.085], [3.825, 6.189, -11.832], [2.067, 3.766, -11.704], [7.69, 1.62, -11.496], [1.838, 7.962, -11.098], [4.834, 3.144, -10.517], [6.346, 5.831, -10.049], [1.839, 5.537, -9.677], [2.043, 2.164, -9.511], [7.732, 1.95, -8.481], [4.115, 6.025, -8.474], [4.167, 2.087, -8.234], [7.95, 5.93, -8.152], [-0.001, 0.066, -7.042], [-0.079, 3.855, -7.006], [4.071, 7.982, -7.076], [4.02, 4.077, -6.995], [6.023, -0.007, -5.7], [5.982, 4.004, -5.664], [2.034, 8.011, -5.762], [1.975, 4.0, -5.732], [6.003, 6.003, -4.164], [6.003, 2.001, -4.164], [2.001, 6.003, -4.164], [2.001, 2.001, -4.164], [8.004, 6.003, -2.616], [0.0, 2.001, -2.616], [4.002, 6.003, -2.616], [4.002, 2.001, -2.616], [0.0, 0.0, -1.308], [0.0, 4.002, -1.308], [4.002, 8.004, -1.308], [4.002, 4.002, -1.308], [6.003, 0.0, 0.0], [6.003, 4.002, 0.0], [2.001, 8.004, 0.0], [2.001, 4.002, 0.0], [6.003, 6.003, 1.549], [6.003, 2.001, 1.549], [2.001, 6.003, 1.549], [2.001, 2.001, 1.549], [8.004, 6.003, 3.098], [0.0, 2.001, 3.098], [4.002, 6.003, 3.098], [4.002, 2.001, 3.098], [0.0, 0.0, 4.406], [0.0, 4.002, 4.406], [4.002, 8.004, 4.406], [4.002, 4.002, 4.406], [6.022, 0.07, 5.764], [5.959, 3.982, 5.655], [2.034, 8.01, 5.753], [2.016, 3.957, 5.744], [5.946, 5.975, 7.146], [1.956, 5.968, 7.253], [6.06, 2.099, 7.326], [2.183, 2.004, 7.373], [7.911, 5.611, 8.756], [4.069, 5.964, 8.913], [7.617, 3.211, 9.118], [0.748, 0.819, 9.252], [4.16, 1.968, 9.152], [2.986, -0.018, 9.661], [6.184, 7.944, 10.112], [4.781, 5.288, 11.202], [1.162, 5.557, 11.253], [7.092, 3.367, 11.407], [0.916, 1.401, 11.56], [3.08, 7.456, 11.956], [3.865, 2.367, 12.099], [7.512, 7.53, 12.606], [5.167, 7.353, 12.807], [1.069, 3.382, 12.968], [6.643, 1.732, 12.987], [3.186, 5.197, 13.081], [6.688, 4.986, 13.594], [1.904, 0.165, 14.316], [5.111, 3.068, 14.565], [2.853, 3.13, 14.856], [7.064, 7.434, 14.9], [4.83, 0.898, 14.998], [1.181, 5.218, 14.992], [4.138, 5.957, 15.767], [7.789, 2.415, 15.761], [4.954, 3.19, 16.808], [0.894, 7.202, 16.806], [2.901, 1.247, 16.806], [6.991, 5.309, 16.657], [5.888, 0.231, 17.614], [1.926, 4.211, 17.58], [6.987, 3.269, 18.477], [3.02, 7.13, 18.355], [0.856, 1.281, 18.408], [4.97, 5.22, 18.531], [7.85, 6.162, 19.317], [3.922, 2.284, 19.396], [0.994, 3.205, 20.223], [4.899, 7.292, 20.25], [6.914, 1.2, 20.197], [2.867, 5.208, 20.212], [1.97, 0.104, 20.854], [6.014, 4.158, 21.217], [2.911, 3.287, 22.082], [6.941, 7.192, 21.93], [4.876, 1.397, 21.913], [0.816, 5.198, 21.992], [3.766, 6.198, 22.706], [8.233, 1.948, 22.648]]}, "structure_relaxed_in_r2scan": {"lattice_angstrom": [[8.004, 0.0, 0.0], [0.0, 8.004, 0.0], [-3.853, 0.413, 38.175]], "species": ["Rh", "Rh", "Rh", "Rh", "Y", "Y", "P", "P", "P", "Rh", "Rh", "Y", "Rh", "Y", "P", "In", "In", "In", "In", "P", "P", "P", "P", "Ga", "Ga", "Ga", "Ga", "P", "P", "P", "P", "In", "In", "In", "In", "P", "P", "P", "P", "Ga", "Ga", "Ga", "Ga", "P", "P", "P", "P", "In", "In", "In", "In", "P", "P", "P", "P", "Ga", "Ga", "Ga", "Ga", "P", "P", "P", "P", "In", "In", "In", "In", "P", "P", "Ga", "P", "P", "Ga", "Y", "Ga", "Y", "P", "Ga", "P", "Y", "P", "Rh", "Rh", "Rh", "Rh", "Y", "Y", "P", "Rh", "Rh", "Rh", "Rh", "Y", "Y", "Rh", "Rh", "Rh", "Rh", "Y", "Y", "Rh", "Rh", "Rh", "Rh", "Y", "Y", "Rh", "Rh", "Rh", "Rh", "Y", "Y", "Rh", "Rh", "Rh", "Rh", "Y", "Y"], "cartesian_positions_angstrom": [[4.776, 6.793, -14.503], [6.871, 0.881, -14.393], [2.667, 5.067, -14.239], [0.513, 3.005, -14.11], [1.566, 7.89, -13.877], [5.611, 3.883, -13.54], [2.755, 2.83, -13.673], [5.399, 0.28, -12.854], [0.619, 5.021, -12.871], [6.932, 6.571, -12.619], [3.579, 1.333, -12.154], [3.822, 6.247, -11.754], [2.126, 3.788, -11.695], [7.688, 1.65, -11.488], [1.822, 7.968, -11.088], [4.857, 3.071, -10.536], [6.374, 5.728, -10.127], [1.83, 5.536, -9.661], [2.035, 2.173, -9.52], [7.719, 1.948, -8.479], [4.122, 6.026, -8.491], [4.167, 2.073, -8.243], [7.916, 5.912, -8.164], [-0.01, 0.054, -7.055], [-0.088, 3.847, -7.009], [4.071, 7.974, -7.085], [4.011, 4.075, -7.016], [6.02, -0.005, -5.696], [5.97, 4.002, -5.66], [2.031, 8.006, -5.762], [1.969, 3.999, -5.729], [6.003, 6.003, -4.164], [6.003, 2.001, -4.164], [2.001, 6.003, -4.164], [2.001, 2.001, -4.164], [8.004, 6.003, -2.616], [0.0, 2.001, -2.616], [4.002, 6.003, -2.616], [4.002, 2.001, -2.616], [0.0, 0.0, -1.308], [0.0, 4.002, -1.308], [4.002, 8.004, -1.308], [4.002, 4.002, -1.308], [6.003, 0.0, 0.0], [6.003, 4.002, 0.0], [2.001, 8.004, 0.0], [2.001, 4.002, 0.0], [6.003, 6.003, 1.549], [6.003, 2.001, 1.549], [2.001, 6.003, 1.549], [2.001, 2.001, 1.549], [8.004, 6.003, 3.098], [0.0, 2.001, 3.098], [4.002, 6.003, 3.098], [4.002, 2.001, 3.098], [0.0, 0.0, 4.406], [0.0, 4.002, 4.406], [4.002, 8.004, 4.406], [4.002, 4.002, 4.406], [6.019, 0.071, 5.746], [5.964, 3.981, 5.672], [2.027, 8.018, 5.758], [2.013, 3.957, 5.748], [5.99, 5.993, 7.16], [1.994, 5.969, 7.27], [6.065, 2.07, 7.344], [2.173, 2.007, 7.386], [7.96, 5.616, 8.759], [4.099, 5.975, 8.911], [7.596, 3.233, 9.138], [0.733, 0.828, 9.278], [4.125, 1.977, 9.142], [2.992, -0.041, 9.654], [6.164, 7.975, 10.131], [4.781, 5.328, 11.222], [1.084, 5.669, 11.313], [7.085, 3.401, 11.432], [0.907, 1.381, 11.64], [3.068, 7.482, 11.977], [3.839, 2.442, 12.062], [7.476, 7.584, 12.652], [5.135, 7.352, 12.845], [1.054, 3.404, 12.964], [6.579, 1.764, 12.991], [3.162, 5.214, 13.073], [6.664, 5.001, 13.595], [1.964, 0.144, 14.364], [5.103, 3.039, 14.549], [2.88, 3.116, 14.852], [7.081, 7.395, 14.944], [4.825, 0.904, 15.043], [1.16, 5.24, 15.012], [4.207, 5.935, 15.749], [7.8, 2.47, 15.706], [4.994, 3.208, 16.782], [0.868, 7.217, 16.873], [2.888, 1.229, 16.876], [6.975, 5.285, 16.694], [5.895, 0.277, 17.608], [1.941, 4.22, 17.538], [6.983, 3.259, 18.51], [3.089, 7.063, 18.281], [0.807, 1.334, 18.357], [4.988, 5.172, 18.581], [7.814, 6.12, 19.34], [3.946, 2.36, 19.38], [1.004, 3.199, 20.194], [4.883, 7.28, 20.235], [6.963, 1.21, 20.22], [2.856, 5.232, 20.175], [2.024, 0.099, 20.788], [6.054, 4.107, 21.298], [2.901, 3.326, 22.055], [6.891, 7.196, 21.916], [4.894, 1.42, 21.865], [0.82, 5.175, 21.966], [3.749, 6.182, 22.708], [8.315, 1.889, 22.667]]}}, {"contact_face": "(111)", "contact_strains_percent": [6.8, 2.7], "area_angstrom2": 80.1, "formula": "Ga20In20P45Rh42Y23", "electron_barrier_eV": 0.66, "hole_barrier_eV": 1.07, "interface_energy_J_per_m2": -0.39, "rough_electron_barriers_at_the_semiconductors_upper_and_lower_faces_from_the_field_in_its_middle_eV": [0.45, 0.87], "k_mesh": [6, 2, 1], "largest_force_eV_per_angstrom": 0.1, "relaxation_settled": true, "thickest_mixed_layer_angstrom": 2.6, "contact_atoms": 65, "contact_atoms_over_3.6_angstrom_from_the_semiconductors": 36, "structure_from_the_learned_potential": {"lattice_angstrom": [[4.002, 4.002, 0.0], [-12.006, 8.004, 0.0], [-6.65, 2.834, 38.694]], "species": ["Y", "Y", "Y", "Rh", "Rh", "Rh", "Y", "Y", "Y", "P", "P", "P", "P", "Rh", "P", "Rh", "Rh", "Rh", "Rh", "Y", "In", "In", "In", "In", "In", "P", "P", "P", "P", "P", "Ga", "Ga", "Ga", "Ga", "Ga", "P", "P", "P", "P", "P", "In", "In", "In", "In", "In", "P", "P", "P", "P", "P", "Ga", "Ga", "Ga", "Ga", "Ga", "P", "P", "P", "P", "P", "In", "In", "In", "In", "In", "P", "P", "P", "P", "P", "Ga", "Ga", "Ga", "Ga", "Ga", "P", "P", "P", "P", "P", "In", "In", "In", "In", "In", "P", "P", "P", "P", "P", "Y", "Ga", "Ga", "Ga", "Ga", "Rh", "Y", "Ga", "P", "P", "P", "Y", "Y", "P", "P", "Rh", "Rh", "Rh", "Rh", "Rh", "Rh", "Rh", "Rh", "Rh", "Y", "Y", "Y", "Rh", "Rh", "Rh", "Y", "Y", "Y", "Rh", "Rh", "Rh", "Rh", "Rh", "Rh", "Rh", "Rh", "Rh", "Y", "Y", "Y", "Rh", "Rh", "Rh", "Y", "Y", "Y", "Rh", "Rh", "Rh", "Rh", "Rh", "Rh", "Rh", "Rh", "Rh"], "cartesian_positions_angstrom": [[-1.691, 5.494, -15.029], [-7.066, 6.991, -14.944], [3.492, 4.246, -14.85], [-4.855, 4.711, -14.44], [0.48, 3.386, -14.277], [-6.219, 10.15, -14.104], [-3.94, 7.828, -14.002], [-9.412, 9.055, -13.532], [-2.655, 2.449, -13.405], [-8.451, 6.307, -12.462], [-7.607, 11.066, -12.395], [-3.88, 5.31, -12.427], [-5.324, 3.666, -12.422], [-6.177, 5.894, -12.26], [-0.136, 3.824, -12.16], [0.045, 1.518, -12.139], [2.115, 3.6, -11.985], [-1.685, 5.488, -12.119], [-5.994, 8.667, -11.81], [-3.555, 7.97, -10.536], [-1.84, 1.452, -9.981], [-10.067, 9.748, -9.986], [-6.126, 10.69, -9.96], [-6.315, 6.955, -9.764], [-1.978, 4.851, -9.568], [-4.1, 6.062, -8.445], [0.069, 5.938, -8.428], [-8.145, 6.001, -8.333], [-8.047, 10.042, -8.37], [0.013, 1.983, -8.291], [-8.005, 8.063, -7.016], [-4.018, 3.961, -7.095], [-3.98, 7.971, -6.995], [-0.021, -0.008, -7.004], [0.031, 4.005, -6.999], [-10.004, 8.0, -5.707], [-1.977, 8.002, -5.727], [-5.996, 8.001, -5.718], [2.005, 3.998, -5.679], [-2.023, 4.016, -5.74], [-6.003, 10.005, -4.164], [-2.001, 6.003, -4.164], [-6.003, 6.003, -4.164], [2.001, 2.001, -4.164], [-2.001, 2.001, -4.164], [-8.004, 6.003, -2.616], [0.0, 6.003, -2.616], [-4.002, 6.003, -2.616], [-8.004, 10.005, -2.616], [0.0, 2.001, -2.616], [-8.004, 8.004, -1.308], [-4.002, 4.002, -1.308], [-4.002, 8.004, -1.308], [0.0, 0.0, -1.308], [0.0, 4.002, -1.308], [-10.005, 8.004, 0.0], [-2.001, 8.004, 0.0], [-6.003, 8.004, 0.0], [2.001, 4.002, 0.0], [-2.001, 4.002, 0.0], [-6.003, 10.005, 1.549], [-2.001, 6.003, 1.549], [-6.003, 6.003, 1.549], [2.001, 2.001, 1.549], [-2.001, 2.001, 1.549], [-8.004, 6.003, 3.098], [0.0, 6.003, 3.098], [-4.002, 6.003, 3.098], [-8.004, 10.005, 3.098], [0.0, 2.001, 3.098], [-8.004, 8.004, 4.406], [-4.002, 4.002, 4.406], [-4.002, 8.004, 4.406], [0.0, 0.0, 4.406], [0.0, 4.002, 4.406], [-10.006, 7.999, 5.712], [-2.023, 7.948, 5.727], [-5.987, 7.873, 5.719], [1.983, 4.11, 5.717], [-1.972, 4.039, 5.735], [-5.985, 9.895, 7.136], [1.909, 2.091, 7.147], [-5.92, 5.877, 7.346], [-2.076, 2.099, 7.34], [-2.013, 6.0, 7.377], [-8.035, 10.083, 8.628], [-8.017, 5.999, 8.942], [-3.98, 5.695, 8.976], [-0.017, 6.306, 8.965], [-0.02, 1.981, 9.015], [-9.982, 7.986, 9.727], [-4.27, 7.793, 9.898], [0.237, 4.248, 9.943], [2.836, 4.174, 10.223], [-6.797, 7.586, 10.415], [-7.989, 9.96, 10.918], [-3.808, 3.915, 11.61], [-3.043, 7.362, 11.996], [-0.91, 4.727, 12.039], [-1.79, 1.713, 12.175], [-11.271, 7.693, 12.254], [1.221, 2.548, 12.2], [-5.204, 9.41, 12.262], [-6.001, 6.012, 12.283], [-8.631, 8.229, 12.276], [-1.97, 6.015, 13.675], [-8.003, 9.943, 13.763], [0.657, 5.225, 13.726], [-7.264, 7.301, 13.845], [-0.629, 0.629, 13.836], [-1.375, 3.283, 13.784], [-4.572, 6.739, 13.924], [-6.608, 4.656, 14.057], [-9.968, 7.912, 14.151], [-3.934, 3.928, 15.282], [1.359, 2.614, 15.494], [-5.243, 9.285, 15.558], [-8.218, 8.526, 16.055], [-2.934, 6.914, 16.03], [-1.827, 1.751, 15.963], [-7.58, 11.503, 16.553], [-6.129, 6.194, 16.565], [-0.886, 4.867, 16.5], [-6.782, 8.877, 18.174], [-1.47, 7.545, 18.137], [-0.188, 2.171, 18.022], [-8.809, 6.86, 18.085], [-3.524, 5.482, 18.14], [1.806, 4.18, 18.045], [-9.531, 9.528, 18.096], [-4.143, 8.173, 18.072], [-2.868, 2.866, 18.069], [-7.476, 11.522, 19.721], [-6.137, 6.182, 19.805], [-0.858, 4.861, 19.772], [-5.156, 9.309, 20.219], [-3.899, 3.936, 20.276], [1.267, 2.726, 20.153], [-8.41, 8.456, 20.556], [-3.059, 7.101, 20.647], [-1.766, 1.766, 20.558], [-7.758, 5.72, 22.407], [-2.408, 4.432, 22.423], [2.929, 3.085, 22.163], [-5.714, 7.784, 22.366], [-0.419, 6.415, 22.388], [0.957, 1.1, 22.173], [-6.385, 10.388, 22.27], [-5.068, 5.033, 22.34], [0.257, 3.783, 22.352]]}, "structure_relaxed_in_r2scan": {"lattice_angstrom": [[4.002, 4.002, 0.0], [-12.006, 8.004, 0.0], [-6.65, 2.907, 38.699]], "species": ["Y", "Y", "Y", "Rh", "Rh", "Rh", "Y", "Y", "Y", "P", "P", "P", "P", "Rh", "P", "Rh", "Rh", "Rh", "Rh", "Y", "In", "In", "In", "In", "In", "P", "P", "P", "P", "P", "Ga", "Ga", "Ga", "Ga", "Ga", "P", "P", "P", "P", "P", "In", "In", "In", "In", "In", "P", "P", "P", "P", "P", "Ga", "Ga", "Ga", "Ga", "Ga", "P", "P", "P", "P", "P", "In", "In", "In", "In", "In", "P", "P", "P", "P", "P", "Ga", "Ga", "Ga", "Ga", "Ga", "P", "P", "P", "P", "P", "In", "In", "In", "In", "In", "P", "P", "P", "P", "P", "Y", "Ga", "Ga", "Ga", "Ga", "Rh", "Y", "Ga", "P", "P", "P", "Y", "Y", "P", "P", "Rh", "Rh", "Rh", "Rh", "Rh", "Rh", "Rh", "Rh", "Rh", "Y", "Y", "Y", "Rh", "Rh", "Rh", "Y", "Y", "Y", "Rh", "Rh", "Rh", "Rh", "Rh", "Rh", "Rh", "Rh", "Rh", "Y", "Y", "Y", "Rh", "Rh", "Rh", "Y", "Y", "Y", "Rh", "Rh", "Rh", "Rh", "Rh", "Rh", "Rh", "Rh", "Rh"], "cartesian_positions_angstrom": [[-1.704, 5.392, -15.02], [-7.074, 6.97, -14.943], [3.416, 4.201, -14.832], [-4.92, 4.587, -14.471], [0.481, 3.322, -14.338], [-6.244, 10.09, -14.201], [-3.963, 7.76, -14.042], [-9.46, 8.986, -13.576], [-2.769, 2.384, -13.232], [-8.516, 6.264, -12.556], [-7.638, 10.927, -12.438], [-3.964, 5.164, -12.425], [-5.397, 3.544, -12.442], [-6.242, 5.81, -12.297], [-0.221, 3.715, -12.26], [0.002, 1.413, -12.221], [2.032, 3.527, -12.045], [-1.776, 5.356, -12.101], [-6.085, 8.681, -11.841], [-3.699, 8.029, -10.599], [-1.786, 1.222, -9.988], [-10.024, 9.697, -10.024], [-6.155, 10.732, -10.021], [-6.4, 6.94, -9.839], [-1.82, 5.435, -9.541], [-4.095, 6.086, -8.425], [0.266, 5.962, -8.298], [-8.17, 6.006, -8.335], [-8.04, 10.061, -8.366], [0.033, 1.998, -8.326], [-7.998, 8.076, -7.038], [-3.988, 4.015, -7.063], [-3.973, 8.005, -6.993], [-0.002, 0.005, -7.016], [0.051, 3.966, -6.976], [-9.993, 8.008, -5.706], [-1.966, 8.01, -5.729], [-5.994, 8.002, -5.718], [2.026, 3.997, -5.67], [-1.997, 4.024, -5.728], [-6.003, 10.005, -4.164], [-2.001, 6.003, -4.164], [-6.003, 6.003, -4.164], [2.001, 2.001, -4.164], [-2.001, 2.001, -4.164], [-8.004, 6.003, -2.616], [0.0, 6.003, -2.616], [-4.002, 6.003, -2.616], [-8.004, 10.005, -2.616], [0.0, 2.001, -2.616], [-8.004, 8.004, -1.308], [-4.002, 4.002, -1.308], [-4.002, 8.004, -1.308], [0.0, 0.0, -1.308], [0.0, 4.002, -1.308], [-10.005, 8.004, 0.0], [-2.001, 8.004, 0.0], [-6.003, 8.004, 0.0], [2.001, 4.002, 0.0], [-2.001, 4.002, 0.0], [-6.003, 10.005, 1.549], [-2.001, 6.003, 1.549], [-6.003, 6.003, 1.549], [2.001, 2.001, 1.549], [-2.001, 2.001, 1.549], [-8.004, 6.003, 3.098], [0.0, 6.003, 3.098], [-4.002, 6.003, 3.098], [-8.004, 10.005, 3.098], [0.0, 2.001, 3.098], [-8.004, 8.004, 4.406], [-4.002, 4.002, 4.406], [-4.002, 8.004, 4.406], [0.0, 0.0, 4.406], [0.0, 4.002, 4.406], [-10.004, 8.007, 5.702], [-2.02, 7.961, 5.721], [-5.985, 7.89, 5.723], [1.981, 4.108, 5.711], [-1.977, 4.044, 5.734], [-5.97, 9.924, 7.158], [1.902, 2.086, 7.162], [-5.948, 5.887, 7.35], [-2.054, 2.096, 7.345], [-2.006, 6.013, 7.369], [-8.031, 10.116, 8.63], [-8.012, 5.997, 8.961], [-3.978, 5.737, 8.943], [-0.013, 6.287, 8.947], [0.0, 1.987, 9.011], [-9.954, 8.0, 9.747], [-4.238, 7.812, 9.932], [0.215, 4.234, 9.964], [2.818, 4.114, 10.104], [-6.76, 7.532, 10.514], [-7.966, 9.981, 10.898], [-3.739, 3.969, 11.398], [-2.943, 7.416, 11.982], [-0.938, 4.705, 12.07], [-1.8, 1.799, 12.16], [-11.272, 7.652, 12.268], [1.276, 2.536, 12.225], [-5.201, 9.448, 12.309], [-5.968, 5.87, 12.345], [-8.601, 8.286, 12.256], [-1.947, 6.035, 13.696], [-7.995, 9.954, 13.81], [0.684, 5.222, 13.695], [-7.235, 7.336, 13.799], [-0.616, 0.65, 13.804], [-1.324, 3.292, 13.818], [-4.558, 6.692, 13.926], [-6.731, 4.652, 14.141], [-9.958, 7.95, 14.14], [-3.94, 3.896, 15.195], [1.341, 2.662, 15.496], [-5.238, 9.293, 15.583], [-8.196, 8.49, 16.065], [-2.95, 6.88, 16.069], [-1.862, 1.72, 15.986], [-7.568, 11.506, 16.501], [-6.114, 6.184, 16.54], [-0.922, 4.861, 16.478], [-6.804, 8.861, 18.168], [-1.473, 7.553, 18.12], [-0.201, 2.146, 18.015], [-8.819, 6.843, 18.082], [-3.56, 5.453, 18.125], [1.829, 4.178, 18.073], [-9.53, 9.502, 18.074], [-4.117, 8.157, 18.091], [-2.871, 2.825, 18.08], [-7.51, 11.511, 19.669], [-6.158, 6.172, 19.783], [-0.854, 4.865, 19.73], [-5.233, 9.27, 20.186], [-3.904, 3.943, 20.226], [1.281, 2.68, 20.127], [-8.432, 8.422, 20.564], [-3.057, 7.082, 20.674], [-1.758, 1.771, 20.579], [-7.769, 5.706, 22.334], [-2.424, 4.456, 22.349], [2.928, 3.097, 22.12], [-5.754, 7.801, 22.328], [-0.416, 6.424, 22.31], [0.904, 1.082, 22.16], [-6.38, 10.411, 22.232], [-5.077, 5.028, 22.299], [0.275, 3.798, 22.294]]}}], "notes_on_the_results": {"notes": ["in cells 1, 2 and 3 the two interfaces together are rich in the semiconductor's anions, as the search could choose among a face's endings and add atoms; a real contact with fewer to draw on could have another barrier", "in all of its cells the two crystals have mixed, so the interface isn't abrupt: the barrier there is that of the mixed layer found, and not of the contact's own crystal and face, and the interface energy includes the heat of that reaction, as far as this thin cell and short search let it go", "the search could add or remove atoms at the chemical potentials given, as if from a reservoir, and the interface energy includes what that gained; had the two crystals been their only source, with pure elements left over or the alloy's proportions shifted, the same cells would give 0.06 J/m², or less if those elements reacted in turn", "along (001) this ordered alloy is a stack of pure planes, and the search tried only three of each face's four endings, so which parent compound's layer meets the contact, and a surplus of up to a plane, may come from that limit or from only a slight preference"]}, "run_times": ["structure search with the learned potential PET-MAD, 3 runs (89 to 150 atoms): 640 to 886 s each on 16 vCPUs (AMD EPYC).", "r²SCAN relaxation in our DFT code, 3 runs (89 to 150 atoms): 172 to 275 s each on 16 vCPUs (AMD EPYC, Intel Xeon).", "r²SCAN single point in our DFT code (89 atoms): 300 s on 16 vCPUs (AMD EPYC).", "r²SCAN single point in our DFT code, 2 runs (118 to 150 atoms): 149 to 179 s each on 16 vCPUs (AMD EPYC)."]}